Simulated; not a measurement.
{"formula": "C14H12BrNO4", "space_group": "C2", "property": "relaxed structure and formation energy", "method": {"name": "r²SCAN+rVV10", "program": "dft", "known_error": "On molecular and organic crystals with hydrogen in our tests, none with a Hubbard U, it put 14 formation energies 0.1 eV per atom below their measured enthalpies, and made volumes 5% too small, on average. Its competing phases and elements may have used any of our builds. Put on one zero, their energies agreed within 0.13 meV per atom in nine of ten, but about one magnetic run in fifty ended in another state."}, "notes": ["The hull is built from a list of measured and predicted phases of these elements, in the same method. Most of those were relaxed by a learned potential and then loosely by DFT, which in a few left the potential's cell as it was.", "The formation energy leaves out zero-point energy, which matters with so much hydrogen, and in our tests those of compounds rich in N–H bonds lay 0.06 to 0.19 eV per atom below their measured enthalpies.", "The cohesive energy is relative to free atoms, and not to free molecules.", "An organic compound can lie far above the hull and still keep, since its bonds change only over high barriers.", "The groups are judged by their atoms' distances, and leave out bonds to metals.", "A label such as C1 counts that element's sites, in the structure's order.", "The formation energy is relative to graphite, H₂ molecules, O₂ molecules, N₂ molecules and solid Br₂.", "Our list of phases has no other structure of this formula, so none was compared.", "In a crystal of molecules, the gap in r²SCAN+rVV10 was typically 35 to 45% narrower than by G₀W₀ in our tests."], "structure": {"cell": {"a": 12.641, "b": 7.541, "c": 14.251, "beta": 105.61}, "sites": [["C", "4c", 0.002, 0.0102, 0.227], ["C", "4c", 0.0253, 0.7519, 0.8749], ["C", "4c", 0.0303, 0.6496, 0.204], ["C", "4c", 0.0388, 0.9331, 0.8638], ["C", "4c", 0.0572, 0.9086, 0.307], ["C", "4c", 0.0724, 0.7265, 0.2953], ["C", "4c", 0.1026, 1, 0.4017], ["C", "4c", 0.1298, 0.6071, 0.3783], ["C", "4c", 0.17, 0.4601, 0.6831], ["C", "4c", 0.1795, 0.6405, 0.6688], ["C", "4c", 0.2104, 0.3837, 0.7744], ["C", "4c", 0.2295, 0.1702, 0.162], ["C", "4c", 0.2306, 0.7476, 0.7472], ["C", "4c", 0.2386, 0.9899, 0.1468], ["H", "4c", 0.0059, 0.1517, 0.7629], ["H", "4c", 0.041, 0.5084, 0.1949], ["H", "4c", 0.0586, 0.6897, 0.9454], ["H", "4c", 0.048, 0.2913, 0.6032], ["H", "4c", 0.0801, 1.0143, 0.9255], ["H", "4c", 0.1088, 0.4174, 0.5349], ["H", "4c", 0.1476, 0.6968, 0.5967], ["H", "4c", 0.1758, 0.2432, 0.5987], ["H", "4c", 0.2154, 0.979, 0.5278], ["H", "4c", 0.2047, 0.2416, 0.7839], ["H", "4c", 0.206, 0.932, 0.0754], ["H", "4c", 0.2394, 0.8882, 0.7363], ["O", "4c", 0.0732, 0.1488, 0.4192], ["O", "4c", 0.0756, 0.5476, 0.4318], ["O", "4c", 0.1786, 0.9086, 0.4636], ["O", "4c", 0.2301, 0.5703, 0.3837], ["N", "4c", 0.1219, 0.3469, 0.6003], ["Br", "4c", 0.1588, 0.3169, 0.0545]], "relaxed_in": "r²SCAN+rVV10", "before_relaxation": {"source": "a measured one from the Crystallography Open Database", "space_group": "C2", "cell": {"a": 13.089, "b": 7.667, "c": 14.69, "beta": 106.67}, "sites": [["C", "4c", 0.0031, 0, 0.2269], ["C", "4c", 0.0209, 0.7454, 0.8707], ["C", "4c", 0.0343, 0.646, 0.2082], ["C", "4c", 0.0352, 0.923, 0.8615], ["C", "4c", 0.0581, 0.9051, 0.3075], ["C", "4c", 0.0732, 0.7244, 0.2962], ["C", "4c", 0.099, 0.9947, 0.4009], ["C", "4c", 0.1314, 0.6056, 0.3804], ["C", "4c", 0.1724, 0.4613, 0.6829], ["C", "4c", 0.1825, 0.642, 0.6699], ["C", "4c", 0.2092, 0.3876, 0.7704], ["C", "4c", 0.2314, 0.1689, 0.1649], ["C", "4c", 0.2312, 0.7437, 0.7475], ["C", "4c", 0.2417, 0.9898, 0.1509], ["H", "4c", 0.008, 0.1187, 0.7671], ["H", "4c", 0.0446, 0.5273, 0.2013], ["H", "4c", 0.048, 0.692, 0.9296], ["H", "4c", 0.0562, 0.3307, 0.5965], ["H", "4c", 0.0703, 0.9896, 0.9141], ["H", "4c", 0.1269, 0.4072, 0.5472], ["H", "4c", 0.1567, 0.6918, 0.6099], ["H", "4c", 0.1593, 0.2516, 0.6048], ["H", "4c", 0.199, 0.9459, 0.516], ["H", "4c", 0.2017, 0.2683, 0.7777], ["H", "4c", 0.2166, 0.9407, 0.0908], ["H", "4c", 0.2386, 0.8631, 0.7402], ["O", "4c", 0.0651, 0.1392, 0.4163], ["O", "4c", 0.0788, 0.546, 0.4309], ["O", "4c", 0.1767, 0.9147, 0.4617], ["O", "4c", 0.2303, 0.5744, 0.3875], ["N", "4c", 0.1239, 0.352, 0.5996], ["Br", "4c", 0.1616, 0.3109, 0.0567]]}}, "values": {"formation_energy_eV_per_atom": -0.292, "energy_above_hull_meV_per_atom": 221, "cohesive_energy_eV_per_atom": 5.09, "band_gap_eV": 3.72, "gap_is_direct": false, "least_direct_gap_eV": 3.73, "density_g_per_cm3": 1.72, "volume_Å3_per_atom": 10.22, "magnetic_order": "none", "covalent_groups_of_non_metals_per_formula_unit": {"C8H5O4": 1, "C6H7BrN": 1}, "dimensions_of_bonding": 0, "is_polar": true, "nearest_neighbours_Å": {"H–N": 1.04, "H–O": 1.05, "C–H": 1.08, "C–O": 1.23, "C–C": 1.38, "C–Br": 1.91}, "neighbours": {"C1, C2, C3, C4, C10, C11, C13 and C14": "1 H at 1.08 to 1.09 Å and 2 C at 1.38 to 1.40 Å (C–C–C 119 to 121°)", "C5 and C6": "3 C at 1.39 to 1.51 Å", "C7 and C8": "2 O at 1.23 to 1.31 Å (123 to 126° apart) and 1 C at 1.49 to 1.51 Å", "C9": "2 C at 1.39 Å and 1 N at 1.45 Å", "C12": "2 C at 1.38 and 1.39 Å (122° apart) and 1 Br at 1.91 Å", "H1, H2, H3, H5, H7, H10, H11 and H12": "1 C at 1.08 to 1.09 Å", "H4": "1 N at 1.04 Å, facing 1 O at 1.83 Å (N–H···O 163°)", "H6 and H8": "1 N at 1.04 to 1.05 Å, facing 1 O at 1.72 to 1.74 Å (N–H···O 171 to 173°)", "H9": "1 O at 1.05 Å, facing 1 O at 1.44 Å (O–H···O 177°)", "O1, O2 and O4": "1 C at 1.23 to 1.28 Å", "O3": "1 H at 1.05 Å and 1 C at 1.31 Å", "N": "3 H (2 at 1.04 and 1 at 1.05 Å) and 1 C at 1.45 Å", "Br": "1 C at 1.91 Å"}, "lowest_mixture_of_other_formulas": [{"formula": "C", "share_of_atoms": 0.438}, {"formula": "H2O", "space_group": "R-3", "share_of_atoms": 0.375, "formation_energy_eV_per_atom": -1.067, "structure_is_from": "the Materials Project"}, {"formula": "NH4Br", "space_group": "P-43m", "share_of_atoms": 0.188, "formation_energy_eV_per_atom": -0.6, "structure_is_from": "the Materials Project"}], "energy_above_that_mixture_meV_per_atom": 221}, "measured": ["Measured at 298 K: a = 13.089 Å, b = 7.667 Å, c = 14.690 Å and β = 106.67° (Liang, Acta Crystallographica E, 2011; COD 2230417). The relaxed volume is 7.3% smaller. In the measured cell, the relaxed fractional coordinates put every atom but H within 0.12 Å of its measured place, and every H within 0.36 Å. A measured place of H is often rough, above all where it was found with X-rays, which hardly see H and put it too near the atom that it is bonded to."], "notes_on_the_results": {"notes": ["DFT reaches this structure both by itself and after a learned potential has taken the relaxation's first steps. No distortion of lower symmetry was looked for, except any that an order of spins or orbitals brings, so the crystal may be unstable against one.", "Its volume ends 7% smaller than in the measured structure from which it began. The calculation leaves out thermal and zero-point expansion.", "The strongest bonds, judged by their lengths, form separate C₈H₅O₄ and C₆H₇NBr groups, and the shortest contact between those is H–O at 1.44 Å. That joins two of one kind of part, and not parts of different kinds. Between atoms other than H it is O–O at 2.49 Å.", "No moments survive from a start with parallel spins.", "The band gap is indirect, from the zone-boundary point k = (1, 0, −0.5) to Γ. The least direct gap lies at Γ. Here k is in the reciprocal axes of the conventional cell."]}, "run_times": {"relaxation_and_ground_state": ["The learned potential PET-MAD, first guess at the structure, which DFT may not use (64 atoms): 58 s on 4 vCPUs (AMD EPYC).", "r²SCAN+rVV10 single point, 2 runs (64 atoms, 15 k-points, spin-polarised): 26 to 32 s each on 16 vCPUs (Intel Xeon).", "r²SCAN+rVV10 relaxation, 3 runs (64 atoms): from 18 s (64 k-points, 2 steps) to 89 s (15 k-points, 12 steps) on 16 vCPUs, summing to 2.4 min.", "r²SCAN+rVV10 single point with band energies, 2 runs (64 atoms, 18 k-points): 33 s (bands at 25 k-points) and 64 s (bands at 50 k-points) on 16 vCPUs (Intel Xeon).", "Together these used 84 vCPU-minutes."]}}